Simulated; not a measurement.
{"formula": "TeOF2", "space_group": "Pca2_1", "property": "electric field gradients and quadrupole couplings", "method": {"name": "r²SCAN+rVV10", "program": "dft", "known_error": "In our tests on 74 crystals, 83 quadrupole couplings of various elements lay typically 10% from the measured ones, and within 25% four times in five, though small ones can be far off."}, "notes": ["The gradients are for atoms at rest. Vzz is the tensor's principal value of largest size. A coupling is the size of eQVzz/h, for the isotope's tabulated quadrupole moment Q (Stone, IAEA, INDC(NDS)-0833, 2021). A site's number counts its element's sites in the structure's order.", "Spin–orbit coupling is left out, which can move the gradients at and beside Te. In our tests it moved some heavy elements' by next to nothing, and Bi's in Bi₂Se₃ by over half.", "The remaining notes are on the crystal's structure and ground state.", "The gap of a halide in r²SCAN+rVV10 is typically 25 to 35% too narrow, by our tests."], "caution": "The crystal's structure or ground state is in some doubt; see the notes after the results.", "structure": {"cell": {"a": 5.819, "b": 7.751, "c": 5.6}, "sites": [["Te", "4a", 0.0346, 0.1827, 0], ["O", "4a", 0.2264, 0.0908, 0.3183], ["F", "4a", 0.1, 0.727, 0.2075], ["F", "4a", 0.1692, 0.399, 0.0423]], "relaxed_in": "r²SCAN+rVV10", "starting_structure": "a guess, made by putting other elements into another crystal's structure, and relaxing or resizing it with learned potentials"}, "values": {"sites": {"Te": {"Vzz_1e21_V_per_m2": -52.3, "asymmetry": 0.19}, "O": {"Vzz_1e21_V_per_m2": 11.8, "asymmetry": 0.42, "Vzz_axis": "towards a neighbouring Te", "isotope": "17O", "quadrupole_coupling_size_MHz": 7.28, "highest_NQR_line_MHz": 2.11}, "F1": {"Vzz_1e21_V_per_m2": 13.5, "asymmetry": 0.05}, "F2": {"Vzz_1e21_V_per_m2": 17.3, "asymmetry": 0.04}}}, "ground_state": {"method": "r²SCAN+rVV10", "program": "dft", "energy_above_hull_meV_per_atom": 69, "magnetic_order": "none"}, "notes_on_the_results": {"notes": ["By Löwdin's projections, O's p orbital along the axis of Vzz holds 1.46 electrons, and the two across it 1.80 each on average. These counts move charge from anions to cations, so they compare only between sites with like neighbours, and to about 0.03 electron. In our tests such counts followed large changes of a gradient, but not always those of about 10%.", "The remaining notes are on the crystal's structure and ground state.", "The crystal lies 69 meV per atom above another structure of this formula, a measured one (COD 1521091) in space group P2_1."]}, "run_times": {"this_property": ["r²SCAN+rVV10 single point with electric field gradients (16 atoms, 150 k-points): 51 s on 4 vCPUs (Intel Xeon).", "r²SCAN+rVV10 single point (16 atoms, 150 k-points): 62 s on 4 vCPUs (Intel Xeon).", "Together these used 7.5 vCPU-minutes."]}}